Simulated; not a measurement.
{"formula": "Rb2C3O3N3H", "space_group": "Cmcm", "property": "refractive index and optical absorption", "method": {"name": "r²SCAN by independent particles, moved to HSE06's gap, without excitons, local fields, phonons or spin–orbit coupling", "program": "dft", "known_error": "In our tests on 54 crystals with direct gaps over 1.2 eV, it missed the refractive index measured below the gap by 3% on average, while Abbe numbers were about a quarter too high, and absorption near the edge was often only half the measured."}, "notes": ["Local fields, which are strong in a molecule or a molecular ion, would lower the index most along its bonds, and can halve the birefringence, though they hardly changed a carbonate's.", "The onsets share the error of HSE06's gap. In our tests on 19 crystals other than halides to which it gave over 6 eV, HSE06 missed the measured gap, mostly an edge of absorption, by 0.65 eV on average, and was usually too narrow.", "Coordinates of k are in the reciprocal axes of the conventional cell.", "The remaining notes are on the crystal's structure and ground state.", "The gap in r²SCAN is typically 20 to 30% too narrow, by our tests."], "values": {"refractive_index_at_long_wavelengths": 1.67, "electronic_permittivity": 2.79, "refractive_index_at_589_nm": 1.69, "refractive_index_at_589_nm_by_polarisation": {"along a": 1.76, "along b": 1.81, "along c": 1.49}, "birefringence_at_long_wavelengths": 0.292, "birefringence_at_589_nm": 0.317, "abbe_number": 40, "onset_of_direct_absorption_at_1_per_μm_eV": 6.03, "onset_above_band_gap_eV": 0.02, "onset_of_direct_absorption_at_10_per_μm_eV": 6.05, "direct_absorption_at_589_nm_per_μm": 0, "efficiency_of_an_ideal_solar_cell_0.5_μm_thick_by_direct_absorption_percent": 0.0}, "structure": {"cell": {"a": 13.459, "b": 6.716, "c": 7.272}, "sites": [["Rb", "8e", 0.1768, 0, 0], ["C", "4c", 0, 0.2488, 0.25], ["C", "8g", 0.0901, 0.5421, 0.25], ["O", "4c", 0, 0.0594, 0.25], ["O", "8g", 0.1679, 0.6456, 0.25], ["N", "4c", 0, 0.6402, 0.25], ["N", "8g", 0.0901, 0.3427, 0.25], ["H", "4c", 0, 0.792, 0.25]], "relaxed_in": "r²SCAN", "starting_structure": "a calculated one from the Open Quantum Materials Database"}, "ground_state": {"method": "r²SCAN", "program": "dft", "energy_above_hull_meV_per_atom": 0, "magnetic_order": "none"}, "notes_on_the_results": {"notes": ["Every transition is moved up by 0.95 eV, which makes the least direct gap 6.03 eV, as in HSE06. That is also its band gap, to within 0.02 eV.", "The transition across r²SCAN's least direct gap, at a point near k = (0.02, 0.54, 0.06), is weak: its Kane energy 2|p|²/m is 0.97 eV, as a mean over polarisations (2.9 along a, 0.00 along b and 0.00 along c). The first transition at that point whose mean Kane energy is 1 eV or more lies 0.50 eV higher. But absorption is strong just above that gap, so the transition across the least direct gap doesn't describe the edge.", "Some polarisation reaches 1 per μm at 6.03 eV, and at 6.51 eV all of them do, a spread of 0.48 eV. By axis, it is first reached at 6.03 eV along a, 6.34 eV along b and 6.51 eV along c.", "Up to 13 eV, the mean ε₂, smoothed by 0.1 eV, has peaks of 7.1 at 6.8 eV, 4.1 at 7.7 eV and 1.3 at 10.4 eV."]}, "run_times": {"this_property": ["HSE06 single point with band energies (24 atoms, 3×3×3 k-mesh, bands at 7 k-points): 14 s on 16 vCPUs (AMD EPYC).", "r²SCAN single point with independent-particle optics (24 atoms, 72 k-points, 36-point k-mesh for the optics, 135 bands, k·p interpolation between the k-points): 2.0 min on 4 vCPUs (Intel Xeon).", "r²SCAN single point with independent-particle optics (24 atoms, 72 k-points, 1 k-point for the optics, 45 empty bands): 61 s on 4 vCPUs (Intel Xeon).", "Together these used 16 vCPU-minutes."]}}